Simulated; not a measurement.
{"formula": "Si", "space_group": "Fd-3m", "property": "the electronic and static permittivities, Born charges and optical vibrations at Γ", "method": {"name": "the dielectric response, starting from the crystal as relaxed in HSE06+D3", "program": "our DFT code", "run_in": "HSE06+D3", "as_run": ["Our DFT code calculated the response to a field and the vibrations at Γ by perturbation theory in HSE06+D3, for the relaxed crystal."], "by_quantity": ["birefringence: HSE06+D3, of the electrons alone, at long wavelengths; in size", "refractive index: HSE06+D3, of the electrons alone, at long wavelengths"], "in_general": "Perturbation theory gives the electronic permittivity and, except in most magnets, the Born charges. Where it can't take the ground state's functional, another stands in. Harmonic vibrations give the ions' part. Against measurements, r²SCAN's electronic permittivity was typically 5% off (HSE06's 2%), at worst 31% high or 66% low, and the top frequency 3%. Across 120 crystals, r²SCAN's static permittivity was typically 4% off below 20, and 21% above. Our DFT code gives the electrons' response and force constants. A repeat uses VASP. Our own scripts take slopes where runs give only forces or Berry phases, impose symmetry and sum rules, find the modes, and apply Gonze and Lee's formulas."}, "notes": ["Our DFT code calculated the response to a field and the vibrations at Γ by perturbation theory in HSE06+D3, for the relaxed crystal.", "The Born charges are zero by symmetry."], "structure": {"origin_choice": 2, "cell": {"a": 5.39}, "sites": [["Si", "8a", 0.125, 0.125, 0.125]], "relaxed_in": "HSE06+D3", "starting_structure": "a measured one from the Crystallography Open Database"}, "values": {"electronic_permittivity": 11.11, "static_permittivity": 11.1, "refractive_index": 3.334, "birefringence": 0, "lowest_optical_vibration_at_Γ_in_cm⁻¹": 543, "highest_vibration_at_Γ_without_the_longitudinal_shift_in_cm⁻¹": 543, "highest_vibration_at_Γ_with_the_longitudinal_shift_in_cm⁻¹": 543}, "notes_on_the_results": {"notes": ["Electronic permittivity ε∞, with the ions held: 11.11. Well below the gap and above the vibrations, the mean gives a refractive index of 3.334.", "No vibration is polar, so the static permittivity is the same.", "Optical vibrations at Γ in cm⁻¹: 543 (×3)."]}, "run_times": {"this_calculation": ["Our DFT code, HSE06+D3 DFPT Γ-point phonons with their ground state (2 atoms, 7×7×7 k-mesh): 11 s on 16 vCPUs (Intel Xeon).", "Our DFT code, HSE06 single point (2 atoms, 5×5×5 k-mesh): 4 s on 16 vCPUs (Intel Xeon).", "Our DFT code, HSE06 DFPT permittivity and Born charges with their ground state (2 atoms, 5×5×5 k-mesh, 6×6×6 k-mesh for the field's response in a reduced basis, 4×4×4 k-mesh for the exact exchange in that response): 47 s on 16 vCPUs (Intel Xeon).", "Together these used 17 vCPU-minutes."]}}